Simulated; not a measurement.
{"formula": "YGaO3", "space_group": "Pnma", "property": "Raman spectrum", "method": {"name": "harmonic modes at Γ, from force constants, Born charges and Raman tensors by perturbation theory in r²SCAN, with Placzek's formula for a powder's areas at 532 nm and 300 K, off resonance", "program": "The DFT code, with our own scripts for the modes, their symmetries and their areas", "known_error": "In our tests on 40 insulators, half of 110 measured Raman lines were met within 1.4%, and nine in ten within 7%; the line of largest area was the one that is measured strongest in 8 of 10 crystals (whose spectra we took from memory), and no efficiency was set against a measured one."}, "notes": ["Strongest means of largest area. Widths aren't calculated, and a narrow line may stand taller.", "Only a few kinds of bond are examined in naming a mode's motion, so it may also stretch others.", "The remaining notes are on the crystal's structure and ground state.", "The gap in r²SCAN is typically 20 to 30% too narrow, by our tests."], "caution": "Some of these results are doubtful; see the notes after them.", "values": {"lines_allowed_by_symmetry": 24, "strongest_line_cm-1": 509, "strongest_line_percent_of_area": 15, "strongest_line_efficiency_1e-9_per_cm_per_sr": 21, "total_efficiency_1e-9_per_cm_per_sr": 140, "lines": [{"frequency_cm-1": 149, "symmetry": "B2g", "area_percent_of_strongest": 6, "kinetic_energy_and_motion": "Y 96%"}, {"frequency_cm-1": 150, "symmetry": "Ag", "area_percent_of_strongest": 4, "kinetic_energy_and_motion": "Y 94%"}, {"frequency_cm-1": 172, "symmetry": "B3g", "area_percent_of_strongest": 16, "kinetic_energy_and_motion": "Y 92%"}, {"frequency_cm-1": 186, "symmetry": "Ag", "area_percent_of_strongest": 9, "kinetic_energy_and_motion": "Y 80%, O 20%"}, {"frequency_cm-1": 194, "symmetry": "B1g", "area_percent_of_strongest": 4, "kinetic_energy_and_motion": "Y 71%, O 29%"}, {"frequency_cm-1": 218, "symmetry": "B2g", "area_percent_of_strongest": 32, "kinetic_energy_and_motion": "Y 96%"}, {"frequency_cm-1": 269, "symmetry": "B1g", "area_percent_of_strongest": 76, "kinetic_energy_and_motion": "O 83%, Y 17%"}, {"frequency_cm-1": 279, "symmetry": "Ag", "area_percent_of_strongest": 73, "kinetic_energy_and_motion": "O 80%, Y 20%"}, {"frequency_cm-1": 314, "symmetry": "B2g", "area_percent_of_strongest": 58, "kinetic_energy_and_motion": "O 96%"}, {"frequency_cm-1": 335, "symmetry": "Ag", "area_percent_of_strongest": 35, "kinetic_energy_and_motion": "O 99%"}, {"frequency_cm-1": 339, "symmetry": "B3g", "area_percent_of_strongest": 7, "kinetic_energy_and_motion": "O 93%"}, {"frequency_cm-1": 351, "symmetry": "B1g", "area_percent_of_strongest": 66, "kinetic_energy_and_motion": "O 95%; stretches Ga–O"}, {"frequency_cm-1": 376, "symmetry": "B2g", "area_percent_of_strongest": 15, "kinetic_energy_and_motion": "O 97%"}, {"frequency_cm-1": 394, "symmetry": "Ag", "area_percent_of_strongest": 26, "kinetic_energy_and_motion": "O 99%; stretches Ga–O"}, {"frequency_cm-1": 399, "symmetry": "B3g", "area_percent_of_strongest": 31, "kinetic_energy_and_motion": "O 100%; stretches Ga–O"}, {"frequency_cm-1": 401, "symmetry": "B1g", "area_percent_of_strongest": 6, "kinetic_energy_and_motion": "O 98%; stretches Ga–O"}, {"frequency_cm-1": 425, "symmetry": "Ag", "area_percent_of_strongest": 43, "kinetic_energy_and_motion": "O 97%"}, {"frequency_cm-1": 491, "symmetry": "B3g", "area_percent_of_strongest": 45, "kinetic_energy_and_motion": "O 100%"}, {"frequency_cm-1": 508, "symmetry": "B2g", "area_percent_of_strongest": 19, "kinetic_energy_and_motion": "O 99%"}, {"frequency_cm-1": 509, "symmetry": "Ag", "area_percent_of_strongest": 100, "kinetic_energy_and_motion": "O 100%"}, {"frequency_cm-1": 551, "symmetry": "B2g", "area_percent_of_strongest": "<1", "kinetic_energy_and_motion": "O 100%"}, {"frequency_cm-1": 637, "symmetry": "B1g", "area_percent_of_strongest": "<1", "kinetic_energy_and_motion": "O 95%; stretches Ga–O"}, {"frequency_cm-1": 650, "symmetry": "B2g", "area_percent_of_strongest": 2, "kinetic_energy_and_motion": "O 100%; stretches Ga–O"}, {"frequency_cm-1": 676, "symmetry": "B3g", "area_percent_of_strongest": "<1", "kinetic_energy_and_motion": "O 100%; stretches Ga–O"}], "optical_modes_by_where_symmetry_allows_them": {"Raman": "7Ag + 5B1g + 7B2g + 5B3g", "infrared": "9B1u + 7B2u + 9B3u", "neither Raman nor infrared": "8Au"}, "mean_electronic_permittivity": 4.2}, "structure": {"cell": {"a": 5.536, "b": 7.545, "c": 5.256}, "sites": [["Y", "4c", 0.0671, 0.25, 0.4821], ["Ga", "4a", 0, 0, 0], ["O", "4c", 0.4651, 0.25, 0.6057], ["O", "8d", 0.197, 0.5543, 0.6952]], "relaxed_in": "r²SCAN", "starting_structure": "a calculated one from the Materials Cloud three-dimensional crystals database, as copied in the data set Massive Atomic Diversity"}, "ground_state": {"method": "r²SCAN", "program": "dft", "energy_above_hull_meV_per_atom": 31, "magnetic_order": "none"}, "notes_on_the_results": {"notes": ["The line at 269 cm⁻¹ is 76% as strong as the strongest, so the calculation's error could make them change places.", "In the vibration at 509 cm⁻¹, with the largest move of an atom taken as 0.1 Å, the first-order changes of length include −0.02 to +0.03 Å for Ga–O (1.98 to 2.01 Å long, and changing most at 2.01) and −0.06 to +0.10 Å for Y–O (2.24 to 2.65 Å long, and changing most at 2.24).", "A separate calculation of its harmonic spectrum, by frozen waves, found no imaginary mode at its own wavevectors."]}, "run_times": {"this_property": ["r²SCAN DFPT Γ-point phonons, permittivity and Born charges with their ground state (20 atoms, 54 k-points, further k-points of its own for the field's response): 30 s on 16 vCPUs (AMD EPYC).", "r²SCAN DFPT Raman tensors and χ⁽²⁾ with their ground state (20 atoms, 18 k-points, 60-point k-mesh for the density and further k-points of its own for the field's response): 50 s on 16 vCPUs (AMD EPYC).", "Together these used 21 vCPU-minutes."]}}